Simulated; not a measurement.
{"formula": "Mg2VPt3Sb3", "space_group": "Cc", "property": "Bader charges", "method": {"name": "r²SCAN, with Bader's analysis of the density", "program": "our DFT code", "known_error": "In our tests on over 100 crystals, our DFT code's and VASP's mean charges of an element differed by 0.01 e in the median, and by about 0.3 e at most, in perchlorates, where our DFT code's match a calculation with all the electrons."}, "notes": ["Sites are numbered by element in the order of the structure's list, and are given only where an element's atoms differ by 0.05 e or more.", "A Bader charge is not an oxidation state: in a salt it's usually smaller, and in an alloy it also counts how the atoms share the space.", "Our own script averages the atoms' charges, and gives any maximum of the density on a bond between two like atoms of a non-metal or metalloid to those atoms.", "The values leave out spin–orbit coupling."], "caution": "The crystal's structure or ground state is in some doubt; see the notes after the results.", "structure": {"cell": {"a": 7.618, "b": 13.183, "c": 7.64, "beta": 109.54}, "sites": [["Mg", "4a", 0, 0.0834, 0], ["Mg", "4a", 0.007, 0.2516, 0.5005], ["V", "4a", 0.0068, 0.4177, 0.0029], ["Pt", "4a", 0.3596, 0.4159, 0.1205], ["Pt", "4a", 0.3882, 0.2385, 0.6218], ["Pt", "4a", 0.3927, 0.0727, 0.1383], ["Sb", "4a", 0.2445, 0.0839, 0.7575], ["Sb", "4a", 0.2592, 0.2444, 0.2501], ["Sb", "4a", 0.2619, 0.4112, 0.7482]], "relaxed_in": "r²SCAN", "starting_structure": "a calculated one from the Open Quantum Materials Database"}, "values": {"mean_charges_e": {"Mg": 1.64, "V": 1.3, "Pt": -1.64, "Sb": 0.11}, "charges_of_unlike_sites_e": {"Pt1": -1.67, "Pt2": -1.67, "Pt3": -1.56}, "mean_basin_volumes_Å3": {"Mg": 5.9, "V": 11.4, "Pt": 27.2, "Sb": 25.4}}, "ground_state": {"method": "r²SCAN", "program": "our DFT code", "energy_above_hull_meV_per_atom": 5, "magnetic_order": "none"}, "notes_on_the_results": {"notes": ["The remaining notes are on the crystal's structure and ground state.", "The ground state's band edges weren't searched for again with spin–orbit coupling, so its gap with that may be too wide.", "Without spin–orbit coupling, a narrow gap in r²SCAN of a compound of Sb, Te, Hg or Tl can be too wide as well as too narrow."]}, "run_times": {"this_property": ["Our DFT code, r²SCAN single point with Bader charges (18 atoms, 96 k-points): 24 s on 16 vCPUs (Intel Xeon)."]}}